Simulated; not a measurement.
{"fragment": "N2H4", "formula": "H4N2", "face": "Rh(111)", "about": "Part of a network of reactions for the thermal atomic layer deposition of Rh on itself. The slab was cut from the crystal at rev-vdW-DF2's lattice (a = 3.811 Å), and is 6.6 Å thick, with its lowest 50% of atoms held. In rev-vdW-DF2's tests of this slab with Cl, CO and an adatom, a finer k-mesh than the energies' moved an energy of adsorption by up to 0.01 eV (0.6%), a wider cell (where the site was the same) by 0.04 eV (2.1%), and more held layers by 0.06 eV (3.0%), where the percentages are of those energies' mean size. The clean slab has no moment in rev-vdW-DF2, but r²SCAN+rVV10 has a magnetic state that is 3 meV an atom lower, which isn't used.", "method": "Plane-wave PAW DFT. rev-vdW-DF2 made the structures and vibrations, from starts that learned potentials proposed, and r²SCAN+rVV10, optB88-vdW and RPBE are single points on those structures. optB88-vdW is close kin to rev-vdW-DF2, so their agreement shows little, and RPBE has no dispersion, so it binds large fragments too weakly. A star marks what is adsorbed. Each fragment is alone in its cell on a clean face, where a film that grows is crowded and rough. Energies are electronic, with no zero-point energy unless they say so. The slab is Rh64, with its lowest 32 atoms held, in a cell of 1.01 nm² by 22.5 Å, with a dipole correction. Its k-mesh is 2×2 shifted for structures and 3×3 shifted for energies, which are extrapolated from a Gaussian smearing of 0.2 eV. Each energy had a search for lower electronic states. rev-vdW-DF2's also tested for a magnet, and the other methods have spin only where it found one. Free molecules and solids were relaxed in rev-vdW-DF2 too, in cells and meshes of their own, and each method has one cutoff for them and the slab. Atoms count as bonded within 1.22 times the sum of their covalent radii plus 0.1 Å, and hollows of different stacking aren't told apart. Wavenumbers are with the slab held still, so by the reduced mass the stretch of a bond to one of its atoms is too low, by up to about half where that atom is much the lighter.", "search": "The learned potential PET-MAD relaxed 40 starts, which were made by docking it at random sites. It then tried 16 changes to the lowest. Another learned potential relaxed 96 more starts. DFT relaxed 3 of the proposed structures.", "known_errors": ["Against 9 binding energies of H, O and small molecules on Ru, Rh and Ir, derived from measurements, the mean absolute error was 0.33 eV (29% of the mean size) in rev-vdW-DF2, 0.49 (43%) in r²SCAN+rVV10, 0.33 (29%) in optB88-vdW and 0.29 (25%) in RPBE. In rev-vdW-DF2, all of them were too strong. RPBE's error is mostly that of NH₃ and two alkanes, which it binds too weakly or not at all. In rev-vdW-DF2, 7 differences between them of over 0.2 eV (0.61 on average) were 25% off, and 100% had the right sign. So rev-vdW-DF2 missed our pass mark (0.2 eV and 25%, with differences under 50% off and 85% right in sign). Trends between faces are barely tested. No measured case had a halogen, a precursor or a large ligand, or was on Mo or a compound.", "A random 75 early fragments were searched again, about three times as hard and from another seed. In rev-vdW-DF2 that found a state over 0.1 eV lower (3% of a mean formation energy) in 6 of them, by at most 0.8 eV. The larger ones among them had had about 50 to 65 starts on PET-MAD, where later ones have 112."], "adsorption_energy_eV": {"reaction": "N2H4(g) → N2H4*", "rev-vdW-DF2": -1.56, "r²SCAN+rVV10": -1.76, "optB88-vdW": -1.52, "RPBE": -0.6, "range": "1.16 eV, 85% of their mean size (0.24 eV without RPBE)", "signs": "agree"}, "formation_energy_eV": {"reaction": "2 NH3(g) → N2H4* + H2(g)", "rev-vdW-DF2": 0.33, "r²SCAN+rVV10": 0.29, "optB88-vdW": 0.36, "RPBE": 1.41, "range": "1.12 eV, 187% of their mean size (0.07 eV without RPBE)", "signs": "agree"}, "desorption": {"about": "Whole, by detailed balance with an ideal gas, assuming that every collision sticks with no barrier, on 15 sites a nm². It may react sooner. The adsorbate's atoms vibrate harmonically on a rigid slab, with imaginary modes and those under 50 cm⁻¹ raised to that, which understates the entropy of what is loosely bound.", "°C": [200, 300, 400], "rev-vdW-DF2_zero_point_change_on_adsorbing_eV": 0.08, "free_energy_of_adsorption_at_10_Pa_eV": {"rev-vdW-DF2": [-0.28, -0.03, 0.22], "r²SCAN+rVV10": [-0.48, -0.23, 0.02], "optB88-vdW": [-0.24, 0.01, 0.26], "RPBE": [0.68, 0.93, 1.18]}, "log10_rate_constant_per_s": {"rev-vdW-DF2": [1.1, 3.8, 5.7], "r²SCAN+rVV10": [-1.0, 2.1, 4.2], "optB88-vdW": [1.5, 4.2, 6.0], "RPBE": [11.4, 12.3, 12.9], "range": [12.4, 10.2, 8.7], "range_without_RPBE": [2.5, 2.1, 1.8]}}, "in_rev-vdW-DF2": {"bonded": "N to 1 Rh (×2)", "bonds_to_the_slab_Å": {"N1–Rh(s)": [2.13], "N4–Rh(s)": [2.13]}, "own_bonds_Å": {"N1–H2": 1.03, "N1–H3": 1.03, "N1–N4": 1.48, "N4–H5": 1.03, "N4–H6": 1.03}, "bader_charge_e": 0.26, "bader_charges_e": {"N1": -0.66, "H2": 0.4, "H3": 0.39, "N4": -0.66, "H5": 0.39, "H6": 0.4}, "work_function_eV": {"clean": 5.43, "with_it": 3.92}, "d_band_centre_of_the_bonded_atoms_when_clean_eV": -1.77, "largest_move_of_a_slab_atom_Å": 0.08, "wavenumbers_cm-1": "73 112 180 324 423 482 501 820 1034 1054 1099 1331 1522 1537 3276 3286 3375 3384", "poses_and_their_eV_above_it_on_the_structures_mesh": [["N to 1 Rh (×2)", 0.0], ["N to 1 Rh", 0.15]], "structure_Å": "N1 0.00 0.00 2.12; H2 -0.68 -0.68 2.49; H3 0.85 0.01 2.71; N4 -0.63 1.34 2.12; H5 -1.47 1.33 2.70; H6 0.05 2.02 2.48; Rh(s) 0.36 -0.50 0.08; Rh(s) -0.99 1.82 0.08"}, "run_times": ["a search for a fragment's poses with the learned potential PET-MAD (70 atoms): 148 s on 16 vCPUs (AMD EPYC).", "relaxations with a learned potential, and not DFT (70 atoms): 7 s on one shared H100.", "rev-vdW-DF2 relaxation of a slab, 4 runs (64 to 70 atoms): 27 to 244 s each on 16 vCPUs (AMD EPYC).", "rev-vdW-DF2 single point on a slab, with a search for lower electronic states, 3 runs (64 to 70 atoms): 21 to 383 s each on 16 vCPUs (AMD EPYC).", "r²SCAN+rVV10 single point on a slab, with a search for lower electronic states, 2 runs (64 to 70 atoms): 103 to 189 s each on 16 vCPUs (AMD EPYC).", "optB88-vdW single point on a slab, with a search for lower electronic states, 2 runs (64 to 70 atoms): 43 to 56 s each on 16 vCPUs (AMD EPYC).", "RPBE single point on a slab, with a search for lower electronic states, 2 runs (64 to 70 atoms): 26 to 46 s each on 16 vCPUs (AMD EPYC).", "rev-vdW-DF2 force constants of an adsorbate by finite differences in the DFT code (70 atoms): 508 s on 16 vCPUs (AMD EPYC)."]}